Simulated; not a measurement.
{"series": "A molecule breaks one of a surface atom's bonds (the proton's relay: none; the surface: α-cristobalite SiO₂(101) with 4.9 Cl per nm²; the site: 1; the bond: to *O (a back bond); the atom's end groups: Cl₂; the atom's bonds to the solid: 2; the earlier steps: 1 × HCl)", "what_changes": "the etchant", "about": "These values are gathered from the members' own records, and the series may have further members that aren't given here. A pair of members is compared in the methods that have both. The methods disagree on it if two put it in opposite orders, each by more than any stated margin, and it's otherwise too close to tell if one is within that margin. Signs are counted likewise. A percentage is null where the mean size is within the margin. Agreement between methods doesn't show that they're right.", "quantities": [{"quantity": "the barrier from the lowest earlier minimum on the surface to the saddle, in eV", "methods_and_checks": ["Plane-wave PAW DFT on slabs in VASP 6.6.1, with no zero-point terms. A learned potential proposed the structures, r²SCAN+rVV10 converged them, and any other method is a single point on those. Where 17 saddles from the same search were set against experiments, mostly for small molecules on silicon and metals, r²SCAN+rVV10's energy from the gas was off by 0.38 eV on average (70% of their mean size), and too low in 16. Against seven measured activation energies of eliminations from silanes, halodisilanes and germanes in the gas, r²SCAN+rVV10 with zero-point terms was off by 0.18 eV on average (8%), and missed our mark on the changes between like reactions (0.28 eV off, or about 100% of their mean size). On those molecules ωB97M-V (7%) and CCSD(T) (5%) met our marks. The highest step of one atom's removal didn't predict the measured activation energies of eight whole etches of Si and SiO₂, and missed our mark. Three of those, all by halogens or their atoms, had a stage for which no path to a stable product was found, and the other five were off by 0.8 eV on average (about 80%). These checks, and any counts of repeated searches, are from calculations in our DFT code, another code. The quickest 26 of 28 steps that were searched afresh in both codes had the same sort of outcome, though in one a search found only a part of the path. Their r²SCAN+rVV10 barriers and other energies differed by a mean 0.018 eV (under 2%), and by at most 0.05 eV but for two reaction energies (0.13 and 0.28 eV), whose searches probably found different products. The other 2 weren't compared. RPBE has no dispersion term, so can put a state that dispersion binds, as it does a large adsorbed molecule, far too high. The methods' agreement is therefore also counted without it. A value “on a cluster” is a hybrid's on the slab, corrected to the named method on a cluster that is cut from it, and so isn't independent of that hybrid's."], "members": [{"member": "Cl₂", "note": "Its own record lists a doubt.", "r²SCAN+rVV10": 2.65, "CCSD(T) on a cluster": 3.23, "HSE06-D3(BJ)": 2.91, "rev-vdW-DF2": 2.42, "RPBE": 2.66, "ωB97M-V on a cluster": 3.23}, {"member": "HCl", "r²SCAN+rVV10": 1.56, "CCSD(T) on a cluster": 1.81, "HSE06-D3(BJ)": 1.6, "rev-vdW-DF2": 1.47, "RPBE": 1.69, "ωB97M-V on a cluster": 1.7}, {"member": "HF", "r²SCAN+rVV10": 1.36, "CCSD(T) on a cluster": 1.51, "HSE06-D3(BJ)": 1.39, "rev-vdW-DF2": 1.25, "RPBE": 1.37, "ωB97M-V on a cluster": 1.39}], "agreement": {"margin": 0.03, "all methods but CCSD(T) on a cluster and RPBE and ωB97M-V on a cluster": {"on_each_member's_sign": {"agree": 3, "disagree": 0}, "on_each_pair's_order": {"agree": 3, "disagree": 0}}, "all methods": {"on_each_member's_sign": {"agree": 3, "disagree": 0}, "on_each_pair's_order": {"agree": 3, "disagree": 0}}, "HSE06-D3(BJ) against r²SCAN+rVV10": {"on_each_member's_sign": {"agree": 3, "disagree": 0}, "on_each_pair's_order": {"agree": 3, "disagree": 0}, "mean_difference": 0.11, "mean_absolute_difference_as_percent_of_the_mean_size": 5.9, "mean_absolute_difference_in_changes_between_members_as_percent_of_their_mean_size": 17.8}, "rev-vdW-DF2 against r²SCAN+rVV10": {"on_each_member's_sign": {"agree": 3, "disagree": 0}, "on_each_pair's_order": {"agree": 3, "disagree": 0}, "mean_difference": -0.143, "mean_absolute_difference_as_percent_of_the_mean_size": 7.7, "mean_absolute_difference_in_changes_between_members_as_percent_of_their_mean_size": 10.9}, "CCSD(T) on a cluster against r²SCAN+rVV10": {"on_each_member's_sign": {"agree": 3, "disagree": 0}, "on_each_pair's_order": {"agree": 3, "disagree": 0}, "mean_difference": 0.327, "mean_absolute_difference_as_percent_of_the_mean_size": 17.6, "mean_absolute_difference_in_changes_between_members_as_percent_of_their_mean_size": 33.3}, "RPBE against r²SCAN+rVV10": {"on_each_member's_sign": {"agree": 3, "disagree": 0}, "on_each_pair's_order": {"agree": 3, "disagree": 0}, "mean_difference": 0.05, "mean_absolute_difference_as_percent_of_the_mean_size": 2.7, "mean_absolute_difference_in_changes_between_members_as_percent_of_their_mean_size": 9.3}, "ωB97M-V on a cluster against r²SCAN+rVV10": {"on_each_member's_sign": {"agree": 3, "disagree": 0}, "on_each_pair's_order": {"agree": 3, "disagree": 0}, "mean_difference": 0.25, "mean_absolute_difference_as_percent_of_the_mean_size": 13.5, "mean_absolute_difference_in_changes_between_members_as_percent_of_their_mean_size": 42.6}}}, {"quantity": "the largest rise on the whole way from the reactants to the products, any desorption included, in eV", "methods_and_checks": ["Plane-wave PAW DFT on slabs in VASP 6.6.1, with no zero-point terms. A learned potential proposed the structures, r²SCAN+rVV10 converged them, and any other method is a single point on those. Where 17 saddles from the same search were set against experiments, mostly for small molecules on silicon and metals, r²SCAN+rVV10's energy from the gas was off by 0.38 eV on average (70% of their mean size), and too low in 16. Against seven measured activation energies of eliminations from silanes, halodisilanes and germanes in the gas, r²SCAN+rVV10 with zero-point terms was off by 0.18 eV on average (8%), and missed our mark on the changes between like reactions (0.28 eV off, or about 100% of their mean size). On those molecules ωB97M-V (7%) and CCSD(T) (5%) met our marks. The highest step of one atom's removal didn't predict the measured activation energies of eight whole etches of Si and SiO₂, and missed our mark. Three of those, all by halogens or their atoms, had a stage for which no path to a stable product was found, and the other five were off by 0.8 eV on average (about 80%). These checks, and any counts of repeated searches, are from calculations in our DFT code, another code. The quickest 26 of 28 steps that were searched afresh in both codes had the same sort of outcome, though in one a search found only a part of the path. Their r²SCAN+rVV10 barriers and other energies differed by a mean 0.018 eV (under 2%), and by at most 0.05 eV but for two reaction energies (0.13 and 0.28 eV), whose searches probably found different products. The other 2 weren't compared. RPBE has no dispersion term, so can put a state that dispersion binds, as it does a large adsorbed molecule, far too high. The methods' agreement is therefore also counted without it. A value “on a cluster” is a hybrid's on the slab, corrected to the named method on a cluster that is cut from it, and so isn't independent of that hybrid's."], "members": [{"member": "Cl₂", "note": "Its own record lists a doubt.", "r²SCAN+rVV10": 2.65, "CCSD(T) on a cluster": 3.23, "HSE06-D3(BJ)": 2.91, "rev-vdW-DF2": 2.42, "RPBE": 2.88, "ωB97M-V on a cluster": 3.23}, {"member": "HCl", "r²SCAN+rVV10": 1.56, "CCSD(T) on a cluster": 1.81, "HSE06-D3(BJ)": 1.6, "rev-vdW-DF2": 1.47, "RPBE": 2.02, "ωB97M-V on a cluster": 1.7}, {"member": "HF", "r²SCAN+rVV10": 1.36, "CCSD(T) on a cluster": 1.51, "HSE06-D3(BJ)": 1.39, "rev-vdW-DF2": 1.25, "RPBE": 1.54, "ωB97M-V on a cluster": 1.39}], "agreement": {"margin": 0.03, "all methods but CCSD(T) on a cluster and RPBE and ωB97M-V on a cluster": {"on_each_member's_sign": {"agree": 3, "disagree": 0}, "on_each_pair's_order": {"agree": 3, "disagree": 0}}, "all methods": {"on_each_member's_sign": {"agree": 3, "disagree": 0}, "on_each_pair's_order": {"agree": 3, "disagree": 0}}, "HSE06-D3(BJ) against r²SCAN+rVV10": {"on_each_member's_sign": {"agree": 3, "disagree": 0}, "on_each_pair's_order": {"agree": 3, "disagree": 0}, "mean_difference": 0.11, "mean_absolute_difference_as_percent_of_the_mean_size": 5.9, "mean_absolute_difference_in_changes_between_members_as_percent_of_their_mean_size": 17.8}, "rev-vdW-DF2 against r²SCAN+rVV10": {"on_each_member's_sign": {"agree": 3, "disagree": 0}, "on_each_pair's_order": {"agree": 3, "disagree": 0}, "mean_difference": -0.143, "mean_absolute_difference_as_percent_of_the_mean_size": 7.7, "mean_absolute_difference_in_changes_between_members_as_percent_of_their_mean_size": 10.9}, "CCSD(T) on a cluster against r²SCAN+rVV10": {"on_each_member's_sign": {"agree": 3, "disagree": 0}, "on_each_pair's_order": {"agree": 3, "disagree": 0}, "mean_difference": 0.327, "mean_absolute_difference_as_percent_of_the_mean_size": 17.6, "mean_absolute_difference_in_changes_between_members_as_percent_of_their_mean_size": 33.3}, "RPBE against r²SCAN+rVV10": {"on_each_member's_sign": {"agree": 3, "disagree": 0}, "on_each_pair's_order": {"agree": 3, "disagree": 0}, "mean_difference": 0.29, "mean_absolute_difference_as_percent_of_the_mean_size": 15.6, "mean_absolute_difference_in_changes_between_members_as_percent_of_their_mean_size": 21.7}, "ωB97M-V on a cluster against r²SCAN+rVV10": {"on_each_member's_sign": {"agree": 3, "disagree": 0}, "on_each_pair's_order": {"agree": 3, "disagree": 0}, "mean_difference": 0.25, "mean_absolute_difference_as_percent_of_the_mean_size": 13.5, "mean_absolute_difference_in_changes_between_members_as_percent_of_their_mean_size": 42.6}}}, {"quantity": "the saddle's energy from the gas, in eV", "methods_and_checks": ["Plane-wave PAW DFT on slabs in VASP 6.6.1, with no zero-point terms. A learned potential proposed the structures, r²SCAN+rVV10 converged them, and any other method is a single point on those. Where 17 saddles from the same search were set against experiments, mostly for small molecules on silicon and metals, r²SCAN+rVV10's energy from the gas was off by 0.38 eV on average (70% of their mean size), and too low in 16. Against seven measured activation energies of eliminations from silanes, halodisilanes and germanes in the gas, r²SCAN+rVV10 with zero-point terms was off by 0.18 eV on average (8%), and missed our mark on the changes between like reactions (0.28 eV off, or about 100% of their mean size). On those molecules ωB97M-V (7%) and CCSD(T) (5%) met our marks. The highest step of one atom's removal didn't predict the measured activation energies of eight whole etches of Si and SiO₂, and missed our mark. Three of those, all by halogens or their atoms, had a stage for which no path to a stable product was found, and the other five were off by 0.8 eV on average (about 80%). These checks, and any counts of repeated searches, are from calculations in our DFT code, another code. The quickest 26 of 28 steps that were searched afresh in both codes had the same sort of outcome, though in one a search found only a part of the path. Their r²SCAN+rVV10 barriers and other energies differed by a mean 0.018 eV (under 2%), and by at most 0.05 eV but for two reaction energies (0.13 and 0.28 eV), whose searches probably found different products. The other 2 weren't compared. RPBE has no dispersion term, so can put a state that dispersion binds, as it does a large adsorbed molecule, far too high. The methods' agreement is therefore also counted without it. A value “on a cluster” is a hybrid's on the slab, corrected to the named method on a cluster that is cut from it, and so isn't independent of that hybrid's."], "members": [{"member": "Cl₂", "note": "Its own record lists a doubt.", "r²SCAN+rVV10": 2.37, "CCSD(T) on a cluster": 2.96, "HSE06-D3(BJ)": 2.62, "rev-vdW-DF2": 2.15, "RPBE": 2.88, "ωB97M-V on a cluster": 2.95}, {"member": "HCl", "r²SCAN+rVV10": 1.41, "CCSD(T) on a cluster": 1.68, "HSE06-D3(BJ)": 1.45, "rev-vdW-DF2": 1.35, "RPBE": 2.02, "ωB97M-V on a cluster": 1.56}, {"member": "HF", "r²SCAN+rVV10": 1.08, "CCSD(T) on a cluster": 1.35, "HSE06-D3(BJ)": 1.21, "rev-vdW-DF2": 1.06, "RPBE": 1.54, "ωB97M-V on a cluster": 1.21}], "agreement": {"margin": 0.03, "all methods but CCSD(T) on a cluster and RPBE and ωB97M-V on a cluster": {"on_each_member's_sign": {"agree": 3, "disagree": 0}, "on_each_pair's_order": {"agree": 3, "disagree": 0}}, "all methods": {"on_each_member's_sign": {"agree": 3, "disagree": 0}, "on_each_pair's_order": {"agree": 3, "disagree": 0}}, "HSE06-D3(BJ) against r²SCAN+rVV10": {"on_each_member's_sign": {"agree": 3, "disagree": 0}, "on_each_pair's_order": {"agree": 3, "disagree": 0}, "mean_difference": 0.14, "mean_absolute_difference_as_percent_of_the_mean_size": 8.6, "mean_absolute_difference_in_changes_between_members_as_percent_of_their_mean_size": 16.3}, "rev-vdW-DF2 against r²SCAN+rVV10": {"on_each_member's_sign": {"agree": 3, "disagree": 0}, "on_each_pair's_order": {"agree": 3, "disagree": 0}, "mean_difference": -0.1, "mean_absolute_difference_as_percent_of_the_mean_size": 6.2, "mean_absolute_difference_in_changes_between_members_as_percent_of_their_mean_size": 15.5}, "CCSD(T) on a cluster against r²SCAN+rVV10": {"on_each_member's_sign": {"agree": 3, "disagree": 0}, "on_each_pair's_order": {"agree": 3, "disagree": 0}, "mean_difference": 0.377, "mean_absolute_difference_as_percent_of_the_mean_size": 23.3, "mean_absolute_difference_in_changes_between_members_as_percent_of_their_mean_size": 24.8}, "RPBE against r²SCAN+rVV10": {"on_each_member's_sign": {"agree": 3, "disagree": 0}, "on_each_pair's_order": {"agree": 3, "disagree": 0}, "mean_difference": 0.527, "mean_absolute_difference_as_percent_of_the_mean_size": 32.5, "mean_absolute_difference_in_changes_between_members_as_percent_of_their_mean_size": 11.6}, "ωB97M-V on a cluster against r²SCAN+rVV10": {"on_each_member's_sign": {"agree": 3, "disagree": 0}, "on_each_pair's_order": {"agree": 3, "disagree": 0}, "mean_difference": 0.287, "mean_absolute_difference_as_percent_of_the_mean_size": 17.7, "mean_absolute_difference_in_changes_between_members_as_percent_of_their_mean_size": 34.9}}}, {"quantity": "the adsorption energy, in eV", "methods_and_checks": ["Plane-wave PAW DFT on slabs in VASP 6.6.1, with no zero-point terms. A learned potential proposed the structures, r²SCAN+rVV10 converged them, and any other method is a single point on those. Where 17 saddles from the same search were set against experiments, mostly for small molecules on silicon and metals, r²SCAN+rVV10's energy from the gas was off by 0.38 eV on average (70% of their mean size), and too low in 16. Against seven measured activation energies of eliminations from silanes, halodisilanes and germanes in the gas, r²SCAN+rVV10 with zero-point terms was off by 0.18 eV on average (8%), and missed our mark on the changes between like reactions (0.28 eV off, or about 100% of their mean size). On those molecules ωB97M-V (7%) and CCSD(T) (5%) met our marks. The highest step of one atom's removal didn't predict the measured activation energies of eight whole etches of Si and SiO₂, and missed our mark. Three of those, all by halogens or their atoms, had a stage for which no path to a stable product was found, and the other five were off by 0.8 eV on average (about 80%). These checks, and any counts of repeated searches, are from calculations in our DFT code, another code. The quickest 26 of 28 steps that were searched afresh in both codes had the same sort of outcome, though in one a search found only a part of the path. Their r²SCAN+rVV10 barriers and other energies differed by a mean 0.018 eV (under 2%), and by at most 0.05 eV but for two reaction energies (0.13 and 0.28 eV), whose searches probably found different products. The other 2 weren't compared. RPBE has no dispersion term, so can put a state that dispersion binds, as it does a large adsorbed molecule, far too high. The methods' agreement is therefore also counted without it. A value “on a cluster” is a hybrid's on the slab, corrected to the named method on a cluster that is cut from it, and so isn't independent of that hybrid's."], "members": [{"member": "Cl₂", "note": "Its own record lists a doubt.", "r²SCAN+rVV10": -0.28, "CCSD(T) on a cluster": -0.27, "HSE06-D3(BJ)": -0.29, "rev-vdW-DF2": -0.27, "RPBE": 0.22, "ωB97M-V on a cluster": -0.29}, {"member": "HCl", "r²SCAN+rVV10": -0.15, "CCSD(T) on a cluster": -0.13, "HSE06-D3(BJ)": -0.15, "rev-vdW-DF2": -0.12, "RPBE": 0.33, "ωB97M-V on a cluster": -0.14}, {"member": "HF", "r²SCAN+rVV10": -0.28, "CCSD(T) on a cluster": -0.16, "HSE06-D3(BJ)": -0.18, "rev-vdW-DF2": -0.19, "RPBE": 0.17, "ωB97M-V on a cluster": -0.18}], "agreement": {"margin": 0.03, "all methods but CCSD(T) on a cluster and RPBE and ωB97M-V on a cluster": {"on_each_member's_sign": {"agree": 3, "disagree": 0}, "on_each_pair's_order": {"agree": 1, "disagree": 0, "too_close_to_tell": 2}}, "all methods": {"on_each_member's_sign": {"agree": 0, "disagree": 3}, "on_each_pair's_order": {"agree": 1, "disagree": 1, "too_close_to_tell": 1}}, "HSE06-D3(BJ) against r²SCAN+rVV10": {"on_each_member's_sign": {"agree": 3, "disagree": 0}, "on_each_pair's_order": {"agree": 1, "disagree": 0, "too_close_to_tell": 2}, "mean_difference": 0.03, "mean_absolute_difference_as_percent_of_the_mean_size": 15.5, "mean_absolute_difference_in_changes_between_members_as_percent_of_their_mean_size": 84.6}, "rev-vdW-DF2 against r²SCAN+rVV10": {"on_each_member's_sign": {"agree": 3, "disagree": 0}, "on_each_pair's_order": {"agree": 2, "disagree": 0, "too_close_to_tell": 1}, "mean_difference": 0.0433, "mean_absolute_difference_as_percent_of_the_mean_size": 18.3, "mean_absolute_difference_in_changes_between_members_as_percent_of_their_mean_size": 61.5}, "CCSD(T) on a cluster against r²SCAN+rVV10": {"on_each_member's_sign": {"agree": 3, "disagree": 0}, "on_each_pair's_order": {"agree": 1, "disagree": 0, "too_close_to_tell": 2}, "mean_difference": 0.05, "mean_absolute_difference_as_percent_of_the_mean_size": 21.1, "mean_absolute_difference_in_changes_between_members_as_percent_of_their_mean_size": 84.6}, "RPBE against r²SCAN+rVV10": {"on_each_member's_sign": {"agree": 0, "disagree": 3}, "on_each_pair's_order": {"agree": 2, "disagree": 0, "too_close_to_tell": 1}, "mean_difference": 0.477, "mean_absolute_difference_as_percent_of_the_mean_size": 201.4, "mean_absolute_difference_in_changes_between_members_as_percent_of_their_mean_size": 38.5}, "ωB97M-V on a cluster against r²SCAN+rVV10": {"on_each_member's_sign": {"agree": 3, "disagree": 0}, "on_each_pair's_order": {"agree": 2, "disagree": 0, "too_close_to_tell": 1}, "mean_difference": 0.0333, "mean_absolute_difference_as_percent_of_the_mean_size": 16.9, "mean_absolute_difference_in_changes_between_members_as_percent_of_their_mean_size": 84.6}}}, {"quantity": "the reaction energy, in eV", "methods_and_checks": ["Plane-wave PAW DFT on slabs in VASP 6.6.1, with no zero-point terms. A learned potential proposed the structures, r²SCAN+rVV10 converged them, and any other method is a single point on those. Where 17 saddles from the same search were set against experiments, mostly for small molecules on silicon and metals, r²SCAN+rVV10's energy from the gas was off by 0.38 eV on average (70% of their mean size), and too low in 16. Against seven measured activation energies of eliminations from silanes, halodisilanes and germanes in the gas, r²SCAN+rVV10 with zero-point terms was off by 0.18 eV on average (8%), and missed our mark on the changes between like reactions (0.28 eV off, or about 100% of their mean size). On those molecules ωB97M-V (7%) and CCSD(T) (5%) met our marks. The highest step of one atom's removal didn't predict the measured activation energies of eight whole etches of Si and SiO₂, and missed our mark. Three of those, all by halogens or their atoms, had a stage for which no path to a stable product was found, and the other five were off by 0.8 eV on average (about 80%). These checks, and any counts of repeated searches, are from calculations in our DFT code, another code. The quickest 26 of 28 steps that were searched afresh in both codes had the same sort of outcome, though in one a search found only a part of the path. Their r²SCAN+rVV10 barriers and other energies differed by a mean 0.018 eV (under 2%), and by at most 0.05 eV but for two reaction energies (0.13 and 0.28 eV), whose searches probably found different products. The other 2 weren't compared. RPBE has no dispersion term, so can put a state that dispersion binds, as it does a large adsorbed molecule, far too high. The methods' agreement is therefore also counted without it. A value “on a cluster” is a hybrid's on the slab, corrected to the named method on a cluster that is cut from it, and so isn't independent of that hybrid's."], "members": [{"member": "Cl₂", "note": "Its own record lists a doubt.", "r²SCAN+rVV10": 1.22, "CCSD(T) on a cluster": 1.37, "HSE06-D3(BJ)": 1.29, "rev-vdW-DF2": 1.19, "RPBE": 2.0, "ωB97M-V on a cluster": 1.3}, {"member": "HCl", "note": "It's to the lowest product found, which is at another bond or site than the path. The path's own is +0.93 eV in r²SCAN+rVV10.", "r²SCAN+rVV10": -0.02, "HSE06-D3(BJ)": -0.01, "rev-vdW-DF2": -0.03, "RPBE": 0.29}, {"member": "HF", "note": "It's to the lowest product found, which is at another bond or site than the path. The path's own is +0.19 eV in r²SCAN+rVV10.", "r²SCAN+rVV10": -0.64, "HSE06-D3(BJ)": -0.52, "rev-vdW-DF2": -0.55, "RPBE": -0.43}], "agreement": {"margin": 0.03, "all methods but CCSD(T) on a cluster and RPBE and ωB97M-V on a cluster": {"on_each_member's_sign": {"agree": 2, "disagree": 0, "too_close_to_tell": 1}, "on_each_pair's_order": {"agree": 3, "disagree": 0}}, "all methods": {"on_each_member's_sign": {"agree": 2, "disagree": 0, "too_close_to_tell": 1}, "on_each_pair's_order": {"agree": 3, "disagree": 0}}, "HSE06-D3(BJ) against r²SCAN+rVV10": {"on_each_member's_sign": {"agree": 2, "disagree": 0, "too_close_to_tell": 1}, "on_each_pair's_order": {"agree": 3, "disagree": 0}, "mean_difference": 0.0667, "mean_absolute_difference_as_percent_of_the_mean_size": 10.6, "mean_absolute_difference_in_changes_between_members_as_percent_of_their_mean_size": 5.9}, "rev-vdW-DF2 against r²SCAN+rVV10": {"on_each_member's_sign": {"agree": 2, "disagree": 0, "too_close_to_tell": 1}, "on_each_pair's_order": {"agree": 3, "disagree": 0}, "mean_difference": 0.0167, "mean_absolute_difference_as_percent_of_the_mean_size": 6.9, "mean_absolute_difference_in_changes_between_members_as_percent_of_their_mean_size": 6.5}, "RPBE against r²SCAN+rVV10": {"on_each_member's_sign": {"agree": 2, "disagree": 0, "too_close_to_tell": 1}, "on_each_pair's_order": {"agree": 3, "disagree": 0}, "mean_difference": 0.433, "mean_absolute_difference_as_percent_of_the_mean_size": 69.1, "mean_absolute_difference_in_changes_between_members_as_percent_of_their_mean_size": 30.6}}}]}